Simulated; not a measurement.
{"formula": "YWN2", "space_group": "Pnma", "property": "plasma frequency and Fermi velocity", "method": {"name": "r²SCAN", "program": "The DFT code and BoltzTraP2 26.3.1", "known_error": "In our tests on 28 metals, its plasma frequencies missed the measured ones by 13% in the median and were mostly too high, most of all in the magnets Fe and FeSn, at 1.7 and 2.6 times the measured."}, "notes": ["BoltzTraP2 interpolated the bands from 1275 irreducible k-points. The sums over the Fermi surface are at 300 K, without spin–orbit coupling. The plasma frequency is Drude's, unscreened. All electrons are taken to have one mean free path λ, which isn't calculated. Correlations that make electrons heavier are left out."], "structure": {"cell": {"a": 5.715, "b": 3.191, "c": 10.5}, "sites": [["Y", "4c", 0.0785, 0.25, 0.1458], ["W", "4c", 0.4358, 0.25, 0.9065], ["N", "4c", 0.1651, 0.25, 0.7503], ["N", "4c", 0.2617, 0.25, 0.4927]], "relaxed_in": "r²SCAN", "starting_structure": "a calculated one, made by putting other elements into a structure from the Materials Project or the Crystallography Open Database and relaxing it with the learned potential PET-OMat"}, "values": {"plasma_frequency_eV": 1.82, "rms_fermi_velocity_1e5_m_per_s": 5.22, "resistivity_times_mean_free_path_1e-16_ohm_m2": 79.3, "lowest_plasma_frequency_eV": 1.47, "highest_plasma_frequency_eV": 2.2, "resistivity_times_mean_free_path_along_best_axis_1e-16_ohm_m2": 56.7, "resistivity_times_mean_free_path_along_worst_axis_1e-16_ohm_m2": 115}, "ground_state": {"method": "r²SCAN", "program": "dft", "energy_above_hull_meV_per_atom": 0, "magnetic_order": "none"}, "notes_on_the_results": {"notes": ["The plasma frequency is 2.20 eV along b, 1.72 along a and 1.47 along c, with a root mean square of 1.82.", "The resistivity times λ is 56.7 × 10⁻¹⁶ Ω m² along b, 87.2 along a and 115 along c, with a harmonic mean of 79.3."]}, "run_times": {"this_property": ["r²SCAN single point with band energies, 7 runs (16 atoms, 240 k-points): from 8 s (bands at 84 k-points) to 29 s (bands at 1,275 k-points) on 16 vCPUs (AMD EPYC), summing to 2.1 min.", "BoltzTraP2, band interpolation and Boltzmann transport, 4 runs (16 atoms, 4 bands): from 3 s (195 irreducible k-points) to 10 s (1,275 irreducible k-points) on 4 vCPUs (AMD EPYC), summing to 21 s.", "Together these used 36 vCPU-minutes."]}}